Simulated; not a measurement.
{"material": "amorphous Al₀.₇Ta₀.₃O₁.₈ on 4H-SiC", "family": "amorphous insulators on GaN and silicon carbide", "design": {"channel": "4H-SiC", "host": "Al", "guest": "Ta", "share": 0.3, "nitrogen": 0}, "what": "one cell of amorphous Al₀.₇Ta₀.₃O₁.₈", "formula": "Al28Ta12O72", "method": "Quenched from the melt with the learned potential PET-MAD, which also gave the vibrations, and relaxed with its cell in r²SCAN (our DFT code). The gap with vibrations is from one snapshot, so its difference from the gap at rest is noisy. A gap is at Γ. It passes over one filled level for every 20 anions, and up to as many empty ones that are spread over fewer than ten atoms. The number of empty levels that are passed over is 3 in r²SCAN, 1 in HSE06, and in dielectric-dependent PBE0 1 at rest and 4 in the snapshot. So those four gaps may not all end on the same level. With 1 empty level passed over in each, and the same filled ones, the gaps would be 4.34, 5.53, 7.19 and 6.74 eV. Our DFT code is version 0.2.0, and VASP is version 6.6.1, in our patched build r10. PET-MAD gives forces in two ways, as the gradient of its energy and by a quicker direct prediction, which needn't agree with it. This cell was quenched with the gradient, and the glasses in the method's own check against measurements with the direct forces. The optical permittivity is from r²SCAN in VASP.", "check_against_measurements": {"summary": "Barriers for holes were compared with 18 photoemission values from three groups, mostly of simple oxides on GaN. A change of insulator within one group's values was 0.63 eV off, against 1.03 eV for predicting no change, but among the metal oxides alone it was hardly better than predicting no change. Barriers for electrons failed the same check (1.6 eV off, no better than no change), and oxynitrides, the interface's own dipole and the other properties are unchecked.", "properties": {"barrier for holes": {"bar": "missed, with an error in a change of 0.63 eV, where 0.5 was allowed and predicting no change gives 1.03", "least_change_taken_as_resolved": "0.65 eV"}}, "failed": {"barrier for electrons": "an error in a change of 1.63 eV, against a bar of 0.50 and 1.60 for predicting no change"}}, "known_limit": "Against 12 measured cases on GaN and SiC, ten of this method's conduction edges were within about 0.8 eV, as often high as low. MgO's was about 3 eV too low, and that of an oxide of Al and Ti 1.5 eV too high. So a change in the barrier for electrons between insulators was no better than predicting none.", "caveats": ["By our own rule, a cell is partly crystallised if its cations' strongest Bragg peak is over half a perfect crystal's. Glassy ones have 0.15 to 0.4 of it, and some lie between.", "The hybrid's gaps of these glasses can miss those of real films by about 2 eV either way. Silica's is 9.9 eV against a measured 8.9 (Afanas'ev and Stesmans, 2000), and MgO's barriers on GaN are 2.3 eV for holes and 0.1 for electrons, against a measured 1.2 and 2.8 (Supardan and colleagues, 2019)."], "quench_ps": 14.1, "partly_crystallised": false, "density_g_cm3": 4.575, "optical_permittivity_zz": 2.949, "gap_ev": {"r2scan": 4.485, "hse06": 5.525, "dielectric_dependent_pbe0": 7.186, "dielectric_dependent_pbe0_with_vibrations": null}, "cations": {"Al": {"anions_around": 4.429, "median_bond_angstrom": 1.789}, "Ta": {"anions_around": 5.417, "median_bond_angstrom": 1.944}}, "largest_force_left_ev_angstrom": 0.063, "structure_from_learned_potential": {"lattice_angstrom": [[11.421, 0.0, 0.0], [0.0, 11.421, 0.0], [0.0, 0.0, 11.421]], "sites_fractional": [["O", 0.1465, 0.6967, 0.2029], ["O", 0.7477, 0.1195, 0.8466], ["O", 0.5953, 0.6917, 0.9878], ["O", 0.2685, 0.4282, 0.4975], ["Al", 0.2453, 0.1737, 0.8382], ["Al", 0.2613, 0.9713, 0.3818], ["Al", 0.1898, 0.5133, 0.3852], ["Al", 0.9406, 0.706, 0.0225], ["O", 0.5137, 0.477, 0.3085], ["O", 0.7386, 0.791, 0.8083], ["O", 0.9577, 0.3561, 0.1406], ["Al", 0.1737, 0.8222, 0.6278], ["O", 0.3471, 0.2609, 0.9189], ["O", 0.0591, 0.0103, 0.1793], ["O", 0.1717, 0.3057, 0.8014], ["Ta", 0.169, 0.1045, 0.0963], ["Al", 0.5854, 0.3769, 0.2143], ["O", 0.8468, 0.954, 0.7326], ["O", 0.194, 0.2576, 0.1364], ["Al", 0.3981, 0.9739, 0.7724], ["O", 0.8451, 0.7121, 0.3601], ["Al", 0.7991, 0.5662, 0.3944], ["O", 0.516, 0.1056, 0.0102], ["Al", 0.3712, 0.4456, 0.6166], ["O", 0.0891, 0.3855, 0.3688], ["O", 0.0589, 0.4893, 0.6929], ["Al", 0.9572, 0.3531, 0.2944], ["O", 0.1652, 0.8478, 0.0187], ["O", 0.377, 0.9188, 0.9221], ["O", 0.8424, 0.9943, 0.2799], ["O", 0.4381, 0.4639, 0.9128], ["O", 0.0247, 0.7256, 0.6177], ["O", 0.1139, 0.2517, 0.5611], ["Al", 0.7416, 0.239, 0.9377], ["O", 0.6971, 0.8162, 0.2096], ["O", 0.2223, 0.8754, 0.2682], ["O", 0.2875, 0.4868, 0.7391], ["O", 0.9134, 0.199, 0.3165], ["O", 0.8529, 0.6179, 0.7578], ["Al", 0.909, 0.5149, 0.6583], ["Ta", 0.6976, 0.9649, 0.8325], ["Ta", 0.7601, 0.1482, 0.2354], ["O", 0.3127, 0.0445, 0.1296], ["Ta", 0.4733, 0.6004, 0.4041], ["O", 0.6212, 0.5452, 0.8205], ["O", 0.6919, 0.4373, 0.1197], ["O", 0.7696, 0.1803, 0.0807], ["O", 0.4152, 0.98, 0.3694], ["Ta", 0.6622, 0.7696, 0.5132], ["O", 0.4564, 0.3204, 0.1393], ["Ta", 0.0396, 0.303, 0.6934], ["Al", 0.2936, 0.4022, 0.8712], ["Ta", 0.1828, 0.566, 0.0991], ["O", 0.8056, 0.7801, 0.5845], ["O", 0.8479, 0.4638, 0.2967], ["O", 0.3113, 0.2591, 0.3465], ["O", 0.5171, 0.7528, 0.3648], ["Al", 0.9667, 0.7051, 0.4699], ["Al", 0.2009, 0.7472, 0.3564], ["O", 0.9579, 0.7819, 0.8915], ["Ta", 0.2706, 0.7775, 0.9149], ["Al", 0.4316, 0.9908, 0.0494], ["O", 0.2434, 0.4726, 0.2254], ["Al", 0.1983, 0.2908, 0.4402], ["O", 0.3132, 0.6319, 0.3677], ["O", 0.8928, 0.5651, 0.5152], ["O", 0.3127, 0.8559, 0.7141], ["Ta", 0.9901, 0.0338, 0.3734], ["O", 0.4436, 0.5771, 0.5663], ["O", 0.6817, 0.9237, 0.9875], ["O", 0.9967, 0.866, 0.3798], ["Al", 0.1729, 0.5867, 0.7142], ["Al", 0.3124, 0.3235, 0.2118], ["O", 0.5358, 0.7745, 0.6123], ["O", 0.0613, 0.9122, 0.6989], ["Al", 0.1038, 0.8501, 0.164], ["O", 0.8867, 0.3635, 0.666], ["O", 0.1624, 0.6907, 0.8291], ["O", 0.9473, 0.8034, 0.1422], ["Al", 0.3957, 0.7184, 0.6668], ["Al", 0.4977, 0.6057, 0.9088], ["Ta", 0.5487, 0.9191, 0.3017], ["Al", 0.9686, 0.0324, 0.6757], ["Al", 0.6245, 0.8124, 0.0748], ["Al", 0.8455, 0.8339, 0.2587], ["O", 0.9924, 0.1595, 0.7514], ["O", 0.4813, 0.3665, 0.6827], ["O", 0.3193, 0.0946, 0.7381], ["O", 0.6604, 0.9114, 0.4317], ["Al", 0.4784, 0.249, 0.9968], ["O", 0.4946, 0.8788, 0.1389], ["O", 0.8325, 0.3672, 0.9386], ["Al", 0.7311, 0.6451, 0.8652], ["O", 0.2054, 0.4607, 0.9798], ["O", 0.2201, 0.8569, 0.4819], ["O", 0.5524, 0.9736, 0.7614], ["O", 0.6218, 0.0543, 0.2479], ["Al", 0.5488, 0.4067, 0.8107], ["O", 0.0142, 0.573, 0.0626], ["O", 0.1548, 0.0978, 0.9368], ["O", 0.8134, 0.6186, 0.9993], ["O", 0.9438, 0.0553, 0.5248], ["Ta", 0.9105, 0.7912, 0.7372], ["O", 0.6574, 0.6057, 0.4526], ["O", 0.1512, 0.0811, 0.3888], ["Ta", 0.8481, 0.4562, 0.0718], ["O", 0.2492, 0.6788, 0.6177], ["O", 0.4106, 0.6928, 0.82], ["O", 0.6721, 0.2736, 0.2895], ["O", 0.6016, 0.3017, 0.9123], ["O", 0.3097, 0.6626, 0.0288], ["O", 0.0987, 0.6393, 0.4125]]}, "structure_after_r2scan": {"lattice_angstrom": [[10.985, 0.051, 0.131], [0.051, 11.687, 0.008], [0.131, 0.008, 11.533]], "sites_fractional": [["O", 0.1545, 0.6927, 0.2037], ["O", 0.7477, 0.1173, 0.8478], ["O", 0.5926, 0.6907, 0.9881], ["O", 0.2722, 0.4374, 0.4988], ["Al", 0.2364, 0.1765, 0.8429], ["Al", 0.2609, 0.9616, 0.3824], ["Al", 0.1881, 0.5192, 0.3851], ["Al", 0.9437, 0.7129, 0.022], ["O", 0.5229, 0.482, 0.3042], ["O", 0.731, 0.7943, 0.8043], ["O", 0.9574, 0.3816, 0.1513], ["Al", 0.1741, 0.8175, 0.6267], ["O", 0.344, 0.2615, 0.9167], ["O", 0.0599, 0.0027, 0.1797], ["O", 0.1636, 0.3072, 0.8035], ["Ta", 0.1652, 0.1072, 0.1025], ["Al", 0.5919, 0.3803, 0.2093], ["O", 0.8402, 0.9538, 0.7281], ["O", 0.1886, 0.256, 0.1481], ["Al", 0.3903, 0.9748, 0.7728], ["O", 0.8326, 0.7053, 0.3665], ["Al", 0.7989, 0.5572, 0.4084], ["O", 0.5153, 0.1079, 0.0039], ["Al", 0.3747, 0.4509, 0.6205], ["O", 0.0882, 0.3925, 0.3717], ["O", 0.0551, 0.4863, 0.696], ["Al", 0.9518, 0.3516, 0.3014], ["O", 0.1688, 0.8325, 0.0187], ["O", 0.379, 0.9184, 0.9204], ["O", 0.8393, 0.9954, 0.2727], ["O", 0.434, 0.4608, 0.9133], ["O", 0.0335, 0.7176, 0.6292], ["O", 0.1131, 0.2591, 0.5612], ["Al", 0.752, 0.2383, 0.9321], ["O", 0.7002, 0.8166, 0.2047], ["O", 0.2251, 0.8692, 0.2692], ["O", 0.2832, 0.4899, 0.7412], ["O", 0.9178, 0.1951, 0.3068], ["O", 0.8521, 0.6253, 0.7622], ["Al", 0.9013, 0.5158, 0.6672], ["Ta", 0.6918, 0.9687, 0.8313], ["Ta", 0.7598, 0.1453, 0.2245], ["O", 0.3128, 0.0428, 0.1268], ["Ta", 0.4804, 0.5984, 0.4054], ["O", 0.622, 0.5454, 0.8279], ["O", 0.7048, 0.4415, 0.1152], ["O", 0.7819, 0.1812, 0.0726], ["O", 0.4186, 0.9729, 0.3732], ["Ta", 0.6725, 0.7685, 0.5029], ["O", 0.4589, 0.3239, 0.1353], ["Ta", 0.0314, 0.3043, 0.6945], ["Al", 0.2873, 0.4015, 0.8699], ["Ta", 0.1944, 0.5686, 0.0967], ["O", 0.8225, 0.783, 0.5758], ["O", 0.828, 0.4362, 0.3373], ["O", 0.3147, 0.2666, 0.3486], ["O", 0.5275, 0.7473, 0.3635], ["Al", 0.9569, 0.7072, 0.4846], ["Al", 0.1997, 0.7445, 0.3557], ["O", 0.9538, 0.7936, 0.8947], ["Ta", 0.2755, 0.7753, 0.9039], ["Al", 0.437, 0.9897, 0.0449], ["O", 0.2483, 0.4753, 0.2242], ["Al", 0.2025, 0.3063, 0.4452], ["O", 0.3144, 0.6318, 0.3698], ["O", 0.8914, 0.5685, 0.5275], ["O", 0.3079, 0.8525, 0.7222], ["Ta", 0.9838, 0.0341, 0.3708], ["O", 0.4482, 0.578, 0.5687], ["O", 0.6706, 0.9201, 0.9835], ["O", 0.9809, 0.8659, 0.3767], ["Al", 0.1656, 0.5909, 0.7104], ["Al", 0.311, 0.3261, 0.2133], ["O", 0.5424, 0.7778, 0.6052], ["O", 0.0562, 0.9109, 0.6896], ["Al", 0.1093, 0.8466, 0.1638], ["O", 0.8729, 0.3679, 0.6738], ["O", 0.1605, 0.6866, 0.8315], ["O", 0.9498, 0.7999, 0.1462], ["Al", 0.4061, 0.7129, 0.6644], ["Al", 0.4843, 0.603, 0.9208], ["Ta", 0.5541, 0.9157, 0.2952], ["Al", 0.9639, 0.0331, 0.6695], ["Al", 0.6238, 0.8084, 0.0736], ["Al", 0.8493, 0.8325, 0.2676], ["O", 0.988, 0.1581, 0.7436], ["O", 0.4863, 0.3713, 0.6861], ["O", 0.3044, 0.091, 0.7427], ["O", 0.6716, 0.9069, 0.4207], ["Al", 0.4788, 0.2498, 0.9947], ["O", 0.49, 0.8765, 0.1379], ["O", 0.8522, 0.3601, 0.929], ["Al", 0.7227, 0.653, 0.8686], ["O", 0.2021, 0.4555, 0.9866], ["O", 0.2175, 0.8504, 0.4811], ["O", 0.5485, 0.9788, 0.7524], ["O", 0.6166, 0.0513, 0.2363], ["Al", 0.5533, 0.4105, 0.8134], ["O", 0.0215, 0.5824, 0.0551], ["O", 0.1445, 0.1047, 0.9457], ["O", 0.816, 0.6237, 0.9949], ["O", 0.9355, 0.0572, 0.522], ["Ta", 0.9096, 0.794, 0.7412], ["O", 0.6557, 0.6019, 0.4677], ["O", 0.1503, 0.0699, 0.3849], ["Ta", 0.8599, 0.4617, 0.0512], ["O", 0.2557, 0.6798, 0.6199], ["O", 0.4194, 0.6914, 0.8153], ["O", 0.6672, 0.267, 0.2772], ["O", 0.6079, 0.3048, 0.9122], ["O", 0.3296, 0.6549, 0.0151], ["O", 0.0915, 0.6432, 0.4141]]}, "notes_on_the_results": {"why_null": "Values of dielectric_dependent_pbe0_with_vibrations that aren't known to be sound are left out."}, "run_times": ["r²SCAN and HSE06 on the channel's crystal in our DFT code (8 atoms): 8 s on 16 vCPUs (Intel Xeon).", "melt and quench of the insulator on the channel with PET-MAD, 10 runs (292 atoms): 1,014 to 2,897 s each on 16 vCPUs (AMD EPYC, Intel Xeon).", "r²SCAN relaxation of the stack in our DFT code, 10 runs (388 atoms): 188 to 402 s each on 16 vCPUs (AMD EPYC, Intel Xeon).", "melt, quench and vibrations of the glass with PET-MAD, on its energy's gradient, 6 runs (112 atoms): 3,404 to 3,529 s each on 4 vCPUs (AMD EPYC).", "r²SCAN relaxation of the glass in our DFT code, 6 runs (112 atoms): 133 to 341 s each on 16 vCPUs (AMD EPYC, Intel Xeon).", "levels of the glass in our DFT code, once with HSE06 and twice with dielectric-dependent PBE0, 6 runs (112 atoms): 190 to 817 s each on 16 vCPUs (AMD EPYC, Intel Xeon)."]}